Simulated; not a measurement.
{"material": "amorphous Ge₅₀Ga₂₀S₃₀", "nominal_atomic_percent": {"Ga": 20.0, "Ge": 50.0, "S": 30.0}, "how_its_cells_were_made": "A learned potential (a NEP) cooled 6 melts of about 100 atoms (starting temperature 1200 K) at 0.7 K/ps, under 0.3 GPa, and another, PET-MAD, annealed them. VASP, in r²SCAN+rVV10 without spin, then relaxed each glass's atoms and volume at 0 K. The melts were cooled under a load, which was chosen to bring six trial glasses near their measured densities. So fast a quench leaves more disorder than a real glass has, and the composition may really crystallise or unmix.", "cells": 6, "density": {"method": "The volume that VASP's r²SCAN+rVV10 gave after the learned potential's quench.", "known_error": "It was about 4% under the measured density in 32 chalcogenide glasses and films.", "g_per_cm3": 4.4}, "thermal_conductivity": {"method": "Calculated by the harmonic theory of Allen and Feldman, in r²SCAN+rVV10 without spin, by our plane-wave PAW DFT code. That relaxed each cell's atoms again at its volume, to 0.003 eV/Å, and found its force constants by perturbation theory, at 420 eV and Γ. They were interpolated to 4×4×4 wavevectors, with the long-ranged forces of the Born charges. Those forces are left out in cells 1, 2, 3 and 4, and the levels there are smeared by 0.05 eV. A mode's diffusivity sums its couplings to the others by the heat flux, and we gave that sum's delta function a Gaussian's standard deviation of 0.61 to 0.65 meV, which is four spacings of the lower half of the modes. The modes have Bose–Einstein statistics, and the structure is frozen at every temperature. Anharmonicity, the long free paths of sound waves, any electrons' heat and a film's interfaces are left out.", "known_error": "It usually reads low, and it failed its check on changes. For about 35 chalcogenide glasses and films at room temperature, it gave a median of about 0.75 of the measured value, and 0.6 to 1.15 for eight in ten. Most bulk selenides read about 0.7, as did Ge₂Sb₂Te₅, the best-measured film, while one laboratory's films and two Te-rich glasses mostly read high. It followed the changes among bulk Ge–Ga–Se glasses, but among like tellurides it did worse than assuming none. Other temperatures are unchecked, and many such glasses soften or crystallise below 600 K.", "numerical_tests": "In tests on about ten chalcogenide cells, another k-point moved the value at 300 K by up to 4%, and the recommended 500 eV by about 1% at most. Leaving out the Born charges' forces lowered it by 2 to 6%. VASP's force constants, with our own sum, gave 7% more in one cell. Twice the atoms moved GeSe₂'s by −1 ± 3%.", "cautions": ["Some of these results are doubtful; see the notes after them."], "at_300_k_w_per_m_k": 0.339, "its_standard_error_over_the_cells": 0.006, "by_cell_at_300_k_w_per_m_k": {"1": 0.346, "2": 0.335, "3": 0.31, "4": 0.34, "5": 0.342, "6": 0.358}, "thermal_diffusivity_at_300_k_mm2_per_s": 0.201, "by_temperature_w_per_m_k": {"100 K": 0.271, "150 K": 0.308, "200 K": 0.325, "250 K": 0.333, "300 K": 0.339, "400 K": 0.344, "500 K": 0.346, "600 K": 0.348}, "notes_on_the_results": {"cautions": ["In cell 6, halving or doubling the Gaussian changes the value at 100 K by 12%.", "Cell 3: Its response to a field was very uneven, or off by over 10% by the program's estimate, so it was run again without the field."]}}, "minimum_thermal_conductivity": {"method": "Cahill and Pohl's formula, for comparison, with the speeds of sound from Voigt's averages of VASP's r²SCAN+rVV10 elastic constants. For those a learned potential proposed how the ions follow a strain.", "known_error": "It reads high. For about 35 chalcogenides, the value at 300 K was a median 1.3 times the measured one, and 1.1 to 2.1 for eight in ten. Such cells' Young's moduli average about 14% under the measured ones, so the speeds are probably a little low.", "longitudinal_and_transverse_speeds_km_per_s": [4.38, 2.54], "at_300_k_w_per_m_k": 0.62, "at_high_temperature_w_per_m_k": 0.66}, "thermodynamics": {"method": "Our harmonic sums over the same r²SCAN+rVV10 modes of our DFT code, at constant volume.", "known_error": "They weren't checked against measurements. They leave out anharmonicity, expansion, the glass transition and the configurational entropy.", "heat_capacity_j_per_g_k": {"100 K": 0.237, "150 K": 0.309, "200 K": 0.348, "250 K": 0.369, "300 K": 0.383, "400 K": 0.397, "500 K": 0.404, "600 K": 0.407}, "vibrational_entropy_at_300_k_j_per_k_and_mole_of_atoms": 32.4, "zero_point_energy_mev_per_atom": 35.6}, "vibrations": {"method": "Our sums over the same harmonic r²SCAN+rVV10 modes and Allen–Feldman diffusivities of our DFT code, with the cells pooled. A participation ratio is 1 where all atoms share a mode's energy equally.", "known_error": "They weren't checked against measurements. In four cells of various glasses, VASP's wavenumbers agreed within about 5 cm⁻¹ (root mean square). So small a cell describes the lowest band poorly, and overstates a localised mode's participation ratio.", "columns": ["per cent of the modes", "their mean diffusivity in mm²/s", "per cent of the conductivity at 300 K", "their mean participation ratio at Γ", "per cent of the infrared intensity at Γ, by the Born charges of cells 5 and 6"], "by_wavenumber_per_cm": {"0 to 50": [3.6, 0.868, 16.8, 0.39, 0.3], "50 to 100": [23.0, 0.321, 39.6, 0.5, 2.9], "100 to 150": [15.2, 0.225, 18.0, 0.4, 7.7], "150 to 200": [10.3, 0.189, 10.0, 0.4, 3.9], "200 to 250": [13.6, 0.118, 7.9, 0.34, 9.3], "250 to 300": [17.6, 0.064, 5.3, 0.27, 25.5], "300 to 350": [11.1, 0.039, 2.0, 0.13, 32.1], "350 to 400": [5.2, 0.019, 0.4, 0.06, 16.0], "400 to 450": [0.4, 0.005, 0.0, 0.03, 2.3]}}, "run_times": ["r²SCAN+rVV10 relaxation, perturbation theory and Allen–Feldman sums in our DFT code, 4 runs (100 atoms): 716 to 877 s each on 16 vCPUs (AMD EPYC).", "r²SCAN+rVV10 relaxation, perturbation theory with a field and Allen–Feldman sums in our DFT code, 3 runs (100 atoms): 864 to 944 s each on 16 vCPUs (AMD EPYC)."]}